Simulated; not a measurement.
{"formula": "Ru2GaP", "space_group": "P4/mmm", "property": "orbital make-up of the electronic states", "method": {"name": "r²SCAN, with Löwdin's projections of the states", "program": "our DFT code", "known_error": "In our tests on 61 crystals, our DFT code and VASP agreed within 0.05 eV on a centre and 1 point on a share nine times in ten, but another choice of orbitals often changes a share by 10 to 60% of itself, and typically moves a centre by 0.1 eV, or by 0.3 for an early metal's d and 0.7 for a metal's p."}, "notes": ["Our DFT code projects the states on free atoms' orbitals, made orthogonal by Löwdin's method, and our own script averages over energy, so counts and shares are approximate.", "A shell's centre is the mean energy of the middle 80% of its filled states, over all its element's atoms, and its marks are the means around their 10% and 90% points. Its count includes its share of the bonds, so a formally empty shell has one too.", "Energies are from the Fermi level, and states are counted down to −12 eV, or −17 for Ga 4s, Ga 4p and P 3p. A shell may have gaps between its marks, so its centre is a mean and needn't be a level. Weight in a distant band can pull a mark far out, and the centre too.", "Densities of states are of both spins, and are converged to about 5%, except beside narrow peaks and in dips. Those at the Fermi level are averaged over about 0.1 eV, so beside a steep edge they take in its tail.", "The rest of the states lies in shells that aren't named, such as most elements' outer s, or in no orbital, as between the atoms. Most metals' empty p shells aren't projected on, so their neighbours' counts and shares take in part of that weight."], "values": {"filled_shells": {"Ru 4d": {"electrons_per_atom": 7.4, "centre_eV": -3.11, "lower_mark_eV": -6.5, "upper_mark_eV": -1.1}, "Ga 4s": {"electrons_per_atom": 1.0, "centre_eV": -8.14, "lower_mark_eV": -10.2, "upper_mark_eV": -3.7}, "Ga 4p": {"electrons_per_atom": 2.1, "centre_eV": -4.82, "lower_mark_eV": -9.5, "upper_mark_eV": -1.6}, "P 3p": {"electrons_per_atom": 3.2, "centre_eV": -6.0, "lower_mark_eV": -8.7, "upper_mark_eV": -2.6}}, "states_at_the_fermi_level_per_eV_per_atom": 0.19, "mean_states_per_eV_per_atom_in_ranges_from_the_fermi_level": {"−1.5 to 0 eV": 0.52, "−0.3 to 0 eV": 0.18, "0 to 0.3 eV": 0.21, "0 to 1.5 eV": 0.57}, "shares_at_the_fermi_level_percent": {"Ru 4d": 58, "Ga 4p": 10, "P 3p": 9, "Ga 4s": 3, "the rest": 19}, "states_at_the_fermi_level_per_eV_per_atom_of_its_element": {"Ru 4d": 0.23, "Ga 4s": 0.024, "Ga 4p": 0.081, "P 3p": 0.071}}, "structure": {"cell": {"a": 2.927, "c": 6.013}, "sites": [["Ru", "2g", 0, 0, 0.2678], ["Ga", "1c", 0.5, 0.5, 0], ["P", "1d", 0.5, 0.5, 0.5]], "relaxed_in": "r²SCAN", "starting_structure": "a calculated one from the Alexandria database"}, "ground_state": {"method": "r²SCAN", "program": "our DFT code", "energy_above_hull_meV_per_atom": 117, "magnetic_order": "none"}, "notes_on_the_results": {"notes": ["Within 1.5 eV of the Fermi level the density of states, per eV and atom and averaged over about 0.1 eV, is highest (0.92) at the lower end of that range. Within 1.5 eV of the Fermi level it is lowest (0.17) at −0.20 eV."]}, "run_times": {"this_property": ["Our DFT code, r²SCAN single point with density of states (4 atoms, 864 k-points, 5,324-point k-mesh for the density of states): 26 s on 4 vCPUs (Intel Xeon)."]}}